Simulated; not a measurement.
{"formula": "Ti5Au2C3", "space_group": "R-3m", "property": "plasma frequency and Fermi velocity", "method": {"name": "r²SCAN", "program": "The DFT code and BoltzTraP2 26.3.1", "known_error": "In our tests on 28 metals, its plasma frequencies missed the measured ones by 13% in the median and were mostly too high, most of all in the magnets Fe and FeSn, at 1.7 and 2.6 times the measured."}, "notes": ["BoltzTraP2 interpolated the bands from 450 irreducible k-points. The sums over the Fermi surface are at 300 K, without spin–orbit coupling. The plasma frequency is Drude's, unscreened. All electrons are taken to have one mean free path λ, which isn't calculated. Correlations that make electrons heavier are left out."], "structure": {"cell": {"a": 3.069, "c": 48.278}, "sites": [["Ti", "3a", 0, 0, 0], ["Ti", "6c", 0, 0, 0.1908], ["Ti", "6c", 0, 0, 0.2839], ["Au", "6c", 0, 0, 0.096], ["C", "3b", 0, 0, 0.5], ["C", "6c", 0, 0, 0.3602]], "relaxed_in": "r²SCAN", "starting_structure": "a calculated one, made by putting other elements into a structure from the Materials Project or the Crystallography Open Database and relaxing it with the learned potential PET-OMat"}, "values": {"plasma_frequency_eV": 3.05, "rms_fermi_velocity_1e5_m_per_s": 2.54, "resistivity_times_mean_free_path_1e-16_ohm_m2": 15.6, "lowest_plasma_frequency_eV": 2.67, "highest_plasma_frequency_eV": 3.23, "resistivity_times_mean_free_path_along_best_axis_1e-16_ohm_m2": 14.0, "resistivity_times_mean_free_path_along_worst_axis_1e-16_ohm_m2": 19.8}, "ground_state": {"method": "r²SCAN", "program": "dft", "energy_above_hull_meV_per_atom": 14, "magnetic_order": "none"}, "notes_on_the_results": {"notes": ["The plasma frequency is 3.23 eV in the ab plane and 2.67 along c, with a root mean square of 3.05. On their own k-mesh, these sums have 0.73 states per eV and atom at the Fermi level.", "The resistivity times λ is 14.0 × 10⁻¹⁶ Ω m² in the ab plane and 19.8 along c, with a harmonic mean of 15.6."]}, "run_times": {"this_property": ["r²SCAN single point with band energies (10 atoms, 338 k-points, bands at 65 k-points): 15 s on 4 vCPUs (AMD EPYC).", "r²SCAN single point with band energies, 4 runs (10 atoms, 338 k-points): from 9 s (bands at 169 k-points) to 16 s (bands at 320 k-points) on 16 vCPUs (AMD EPYC), summing to 50 s.", "BoltzTraP2, band interpolation and Boltzmann transport, 3 runs (10 atoms, 6 bands): from 4 s (65 irreducible k-points) to 6 s (450 irreducible k-points) on 4 vCPUs (Intel Xeon), summing to 14 s.", "Together these used 15 vCPU-minutes."]}}